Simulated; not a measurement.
{"formula": "Na2SrMnI6", "space_group": "R3", "property": "band gap", "method": {"name": "HSE06, without phonons or spin–orbit coupling, but for the values that name the coupling", "program": "dft"}, "notes": ["Whether the gap is direct is judged in the zone of the magnetic cell, which is twice as large as the crystal's primitive cell and folds its bands.", "Excitations within a partly filled d shell can absorb light far below this gap.", "That is with the moments along c, and is only an estimate, since a magnet's band edges may be other states in the two methods.", "The remaining notes are on the crystal's structure and ground state.", "r²SCAN+U+rVV10 can choose the wrong magnetic order, or give one to a crystal that really has none."], "caution": "The crystal's structure or ground state is in some doubt; see the notes after the results.", "structure": {"cell": {"a": 7.802, "c": 21.355}, "sites": [["Na", "3a", 0, 0, 0], ["Na", "3a", 0, 0, 0.4944], ["Sr", "3a", 0, 0, 0.1869], ["Mn", "3a", 0, 0, 0.6834], ["I", "9b", 0.0108, 0.3599, 0.4243], ["I", "9b", 0.0323, 0.6642, 0.2655]], "relaxed_in": "r²SCAN+U+rVV10 (U = 1.7 eV on Mn)", "starting_structure": "a calculated one from the Alexandria database"}, "values": {"band_gap_eV": 4.43, "gap_type": "indirect", "least_direct_gap_eV": 4.47, "band_gap_with_spin_orbit_eV": 4.16, "sizes_of_the_largest_moments_within_atomic_spheres_μB": {"Mn": 4.65}}, "ground_state": {"method": "r²SCAN+U+rVV10", "program": "dft", "energy_above_hull_meV_per_atom": 48, "band_gap_eV": 3.8, "band_gap_with_spin_orbit_eV": 3.53, "magnetic_order": "antiferromagnetic", "kind_of_order_is_decided_in_this_method": false}, "notes_on_the_results": {"notes": ["The gap with spin–orbit coupling is HSE06's, less the 0.27 eV that the coupling takes from the gap in r²SCAN+U+rVV10 on this structure.", "The remaining notes are on the crystal's structure and ground state.", "The magnetic order is undecided, since the lowest states are too close to rank with confidence. The spins lie 7.8 Å or more apart and hardly couple, so they would be paramagnetic at all but the lowest temperatures.", "The gap depends on the order: in r²SCAN+U+rVV10 and on the same k-points, another state, with a net moment of 5.0 μB per formula unit, has a gap that is 0.06 eV narrower.", "The ground state's band edges weren't searched for again with spin–orbit coupling, so its gap with that may be too wide."], "on_the_method": {"known_error": "We have no test on such salts of divalent manganese, and in our tests on ten ionic halides without moments, to which it gave 4 to 6 eV, HSE06 was 1.1 to 2.6 eV narrower than the measured band gap."}}, "run_times": {"this_property": ["HSE06 single point with band energies (20 atoms, 16 k-points, bands at 4 k-points, spin-polarised): 3.2 min on 32 vCPUs (Intel Xeon)."]}}